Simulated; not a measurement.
{"formula": "Cu2MgSiSe3S", "space_group": "Cm", "property": "point defect", "of": {"defect": "Se on S's site"}, "method": {"name": "HSE06 supercell at one k-point, with the atoms held where r²SCAN left them after a search in PBEsol, and corrected for its size", "program": "VASP 6.6.1, with our DFT code for the band gap and the permittivities, and pydefect 0.10.1 for the correction", "known_error": "This sort of defect wasn't checked systematically, but donors' levels deeper than 0.1 eV were 0.3 eV from measured ones on average, and anion vacancies' 0.5 eV."}, "notes": ["Charges from +2 to −2 were calculated, in a supercell of 48 atoms whose images lie 10.3 Å apart. There, at one mean-value k-point, away from Γ, VASP relaxed 17 defect structures with PBEsol, and then, with r²SCAN, the best at each charge that the defect held. A relaxation stops, often at its first step in the second functional, once it is predicted to gain under 4 meV more in the first or 8 meV in the second, and that gain is counted. One that runs out of steps may have up to 50 meV left. The size correction (after Kumagai and Oba) uses a static permittivity of 8.8 to 9.1 by axis.", "VASP then ran HSE06 on one of the defect's structures and on the perfect cell, with the atoms held. Those are the states that were stable in r²SCAN or might become so, and the hybrid hasn't tested any other charge. The valence-band top is the perfect cell's highest level, moved by r²SCAN's step from its k-point to the true top, and the gap of 2.2 eV is HSE06's by our DFT code.", "An electron that might trap itself beside it wasn't sought. Only the nearest neighbours are listed, so longer bonds may be left out.", "The remaining notes are on the crystal's structure and ground state.", "r²SCAN puts Cu's and Ag's filled d levels too high, so such a compound's gap is typically 0.6 to 1.1 eV too narrow, and can close."], "structure": {"cell": {"a": 7.922, "b": 7.937, "c": 6.629, "beta": 126.18}, "sites": [["Cu", "4b", 0, 0.2359, 0], ["Mg", "2a", 0.4812, 0, 0.4739], ["Si", "2a", 0.9988, 0, 0.4828], ["Se", "2a", 0.6395, 0, 0.2252], ["Se", "4b", 0.1235, 0.2298, 0.7423], ["S", "2a", 0.0955, 0, 0.2384]], "relaxed_in": "r²SCAN", "starting_structure": "a calculated one from the Open Quantum Materials Database"}, "values": {"host_band_gap_eV": 2.22, "stable_charges": [0], "transition_levels": []}, "ground_state": {"method": "r²SCAN", "program": "our DFT code", "energy_above_hull_meV_per_atom": 20, "magnetic_order": "none"}, "notes_on_the_results": {"notes": ["The defect is neutral at every Fermi level, with no level found in the gap. No positive state was found to be stable in the gap. No negative state was found to be stable in the gap.", "Counting from the valence-band top, the study from r²SCAN's energies, in the same gap, has no level in the gap.", "At a charge of 0, it has 1 Si at 2.30 Å, 2 Cu at 2.39 Å and 1 Mg at 2.58 Å, where S had 1 Si at 2.16 Å, 2 Cu at 2.27 Å and 1 Mg at 2.48 Å."]}, "run_times": {"this_property": ["Our DFT code, r²SCAN single point (8 atoms, 60 k-points): 13 s on 4 vCPUs (AMD EPYC).", "Our DFT code, HSE06 single point with band energies (8 atoms, 100 k-points, bands at 3 k-points): 94 s on 16 vCPUs (AMD EPYC).", "Our DFT code, r²SCAN single point with band energies (8 atoms, 5×5×5 k-mesh, bands at 4 k-points): 16 s on 4 vCPUs (AMD EPYC).", "Our DFT code, r²SCAN DFPT Γ-point phonons, permittivity and Born charges with their ground state (8 atoms, 128 k-points, further k-points of its own for the field's response): 67 s on 16 vCPUs (AMD EPYC).", "pydefect, finite-size charge corrections, 15 runs: 2 to 3 s each on 4 vCPUs (AMD EPYC), summing to 33 s.", "Its runs, timed or not, include those on the perfect crystal, and the semilocal search for the defect's structures."]}}